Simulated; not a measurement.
{"formula": "Y6SbP3Se2", "space_group": "C2/m", "property": "orbital make-up of the electronic states", "method": {"name": "r²SCAN, with Löwdin's projections of the states", "program": "our DFT code", "known_error": "In our tests on 61 crystals, our DFT code and VASP agreed within 0.05 eV on a centre and 1 point on a share nine times in ten, but another choice of orbitals often changes a share by 10 to 60% of itself, and typically moves a centre by 0.1 eV, or by 0.3 for an early metal's d and 0.7 for a metal's p."}, "notes": ["Our DFT code projects the states on free atoms' orbitals, made orthogonal by Löwdin's method, and our own script averages over energy, so counts and shares are approximate.", "A shell's centre is the mean energy of the middle 80% of its filled states, over all its element's atoms, and its marks are the means around their 10% and 90% points. Its count includes its share of the bonds, so a formally empty shell has one too.", "Energies are from the Fermi level, and states are counted down to −17 eV. A shell may have gaps between its marks, so its centre is a mean and needn't be a level. Weight in a distant band can pull a mark far out, and the centre too.", "Densities of states are of both spins, and are converged to about 5%, except beside narrow peaks and in dips. Those at the Fermi level are averaged over about 0.1 eV, so beside a steep edge they take in its tail.", "The rest of the states lies in shells that aren't named, such as most elements' outer s, or in no orbital, as between the atoms. Most metals' empty p shells aren't projected on, so their neighbours' counts and shares take in part of that weight.", "The d shell of Y is wide enough to take in part of the neighbours' states, so its weight in the filled states and at the Fermi level can be too high.", "These states are calculated without spin–orbit coupling, which would split Sb 5p and Se 4p."], "structure": {"cell": {"a": 17.929, "b": 4.079, "c": 8.248, "beta": 104.1}, "sites": [["Y", "4i", 0.1625, 0, 0.5947], ["Y", "4i", 0.1728, 0, 0.0734], ["Y", "4i", 0.4963, 0, 0.2651], ["Sb", "2a", 0, 0, 0], ["P", "2c", 0, 0, 0.5], ["P", "4i", 0.3329, 0, 0.1685], ["Se", "4i", 0.3314, 0, 0.6632]], "relaxed_in": "r²SCAN", "starting_structure": "a calculated one from the Alexandria database"}, "values": {"filled_shells": {"Y 4d": {"electrons_per_atom": 2.0, "centre_eV": null, "lower_mark_eV": null, "upper_mark_eV": -0.8}, "Sb 5s": {"electrons_per_atom": 1.5, "centre_eV": -9.64, "lower_mark_eV": -9.9, "upper_mark_eV": -8.7}, "Sb 5p": {"electrons_per_atom": 3.9, "centre_eV": -2.63, "lower_mark_eV": -4.4, "upper_mark_eV": -1.6}, "P 3p": {"electrons_per_atom": 4.0, "centre_eV": -3.3, "lower_mark_eV": -4.5, "upper_mark_eV": -2.4}, "Se 4p": {"electrons_per_atom": 4.7, "centre_eV": -4.55, "lower_mark_eV": -5.5, "upper_mark_eV": -3.2}}, "states_at_the_fermi_level_per_eV_per_atom": 0.31, "mean_states_per_eV_per_atom_in_ranges_from_the_fermi_level": {"−1.5 to 0 eV": 0.14, "−0.3 to 0 eV": 0.25, "0 to 0.3 eV": 0.33, "0 to 1.5 eV": 0.43}, "shares_at_the_fermi_level_percent": {"Y 4d": 82, "P 3p": 5, "Se 4p": 4, "Sb 5p": 3, "the rest": 5}, "states_at_the_fermi_level_per_eV_per_atom_of_its_element": {"Y 4d": 0.5, "Sb 5s": 0.002, "Sb 5p": 0.12, "P 3p": 0.066, "Se 4p": 0.074}}, "ground_state": {"method": "r²SCAN", "program": "our DFT code", "energy_above_hull_meV_per_atom": 20, "magnetic_order": "none"}, "notes_on_the_results": {"notes": ["Part of Y 4d lies far down, among the s bands, which pull its lower mark down to −9.3 eV, and can pull its centre too, which comes out at −3.61 eV, so neither is given as a value.", "Within 1.5 eV of the Fermi level the density of states, per eV and atom and averaged over about 0.1 eV, is highest (0.62) at the upper end of that range. Within 1.5 eV of the Fermi level it is lowest (0.069) at −1.00 eV."]}, "run_times": {"this_property": ["Our DFT code, r²SCAN single point with density of states (12 atoms, 405 k-points, 2,601-point k-mesh for the density of states): 87 s on 16 vCPUs (AMD EPYC)."]}}